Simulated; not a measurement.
{"formula": "IrAsS", "space_group": "Pca2_1", "property": "electric field gradients and quadrupole couplings", "method": {"name": "r²SCAN", "program": "dft", "known_error": "These runs use's own PAW data, which differ from the ground state's."}, "notes": ["The gradients are for atoms at rest. Vzz is the tensor's principal value of largest size. A coupling is the size of eQVzz/h, for the isotope's tabulated quadrupole moment Q (Stone, IAEA, INDC(NDS)-0833, 2021).", "Spin–orbit coupling is left out, which can move the gradients at and beside Ir. In our tests it moved some heavy elements' by next to nothing, and Bi's in Bi₂Se₃ by over half.", "The remaining notes are on the crystal's structure and ground state.", "The gap in r²SCAN is typically 20 to 30% too narrow, by our tests."], "values": {"sites": {"Ir": {"Vzz_1e21_V_per_m2": -5.34, "asymmetry": 0.16, "Vzz_axis": "at 52° to its shortest bond (to S)", "isotope": "191Ir", "quadrupole_coupling_size_MHz": 105, "highest_NQR_line_MHz": 52.9}, "As": {"Vzz_1e21_V_per_m2": 26.9, "asymmetry": 0.04, "isotope": "75As", "quadrupole_coupling_size_MHz": 202, "highest_NQR_line_MHz": 101}, "S": {"Vzz_1e21_V_per_m2": 5.26, "asymmetry": 0.1, "isotope": "33S", "quadrupole_coupling_size_MHz": 8.82, "highest_NQR_line_MHz": 4.42}}}, "structure": {"cell": {"a": 5.811, "b": 5.815, "c": 5.807}, "sites": [["Ir", "4a", 0.0015, 0.2459, 0], ["As", "4a", 0.1167, 0.6336, 0.1162], ["S", "4a", 0.1129, 0.1355, 0.3871]], "relaxed_in": "r²SCAN", "starting_structure": "a calculated one from the Open Quantum Materials Database"}, "ground_state": {"method": "r²SCAN", "program": "dft", "energy_above_hull_meV_per_atom": 0, "magnetic_order": "none"}, "notes_on_the_results": {"notes": ["By Löwdin's projections in the DFT code, Ir's d orbitals hold 7.97 electrons, and dxy + dx²−y² − (dxz + dyz)/2 − dz² is −0.14, with z along the axis of Vzz. These counts move charge from anions to cations, so they compare only between sites with like neighbours, and to about 0.03 electron. A positive imbalance makes Vzz more positive, but uneven p orbitals, which aren't counted, often outweigh it.", "The gradient at Ir is less sure than the known error says."]}, "run_times": {"this_property": ["r²SCAN single point with electric field gradients (12 atoms, 200 k-points): 57 s on 4 vCPUs (Intel Xeon).", "r²SCAN single point (12 atoms, 200 k-points): 30 s on 4 vCPUs (AMD EPYC).", "Together these used 5.8 vCPU-minutes."]}}